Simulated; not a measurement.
{"formula": "Hf5Ru4Ag", "space_group": "P4/mmm", "property": "electric field gradients and quadrupole couplings", "method": {"name": "r²SCAN", "program": "dft", "known_error": "In our tests on 74 crystals, 83 quadrupole couplings of various elements lay typically 10% from the measured ones, and within 25% four times in five, though small ones can be far off."}, "notes": ["The gradients are for atoms at rest. Vzz is the tensor's principal value of largest size. A coupling is the size of eQVzz/h, for the isotope's tabulated quadrupole moment Q (Stone, IAEA, INDC(NDS)-0833, 2021). A site's number counts its element's sites in the structure's order.", "Spin–orbit coupling is left out, which can move the gradients at and beside Hf. In our tests it moved some heavy elements' by next to nothing, and Bi's in Bi₂Se₃ by over half."], "caution": "Some of these results are doubtful; see the notes after them.", "values": {"sites": {"Hf1": {"Vzz_1e21_V_per_m2": -0.86, "asymmetry": 0.0, "Vzz_axis": "along c", "isotope": "177Hf", "quadrupole_coupling_size_MHz": 70.4, "highest_NQR_line_MHz": 15.1}, "Hf2": {"Vzz_1e21_V_per_m2": -1.14, "asymmetry": 0.0, "Vzz_axis": "along c", "isotope": "177Hf", "quadrupole_coupling_size_MHz": 93.3, "highest_NQR_line_MHz": 20.0}, "Hf3": {"Vzz_1e21_V_per_m2": 1.49, "asymmetry": 0.0, "Vzz_axis": "along c", "isotope": "177Hf", "quadrupole_coupling_size_MHz": 122, "highest_NQR_line_MHz": 26.1}, "Ru1": {"Vzz_1e21_V_per_m2": null}, "Ru2": {"Vzz_1e21_V_per_m2": -0.73, "asymmetry": 0.0, "isotope": "101Ru", "quadrupole_coupling_size_MHz": 8.09, "highest_NQR_line_MHz": 2.43}, "Ag": {"Vzz_1e21_V_per_m2": 4.11, "asymmetry": 0.0}}}, "structure": {"cell": {"a": 3.221, "c": 16.785}, "sites": [["Hf", "1a", 0, 0, 0], ["Hf", "2g", 0, 0, 0.193], ["Hf", "2g", 0, 0, 0.3868], ["Ru", "2h", 0.5, 0.5, 0.0966], ["Ru", "2h", 0.5, 0.5, 0.2912], ["Ag", "1d", 0.5, 0.5, 0.5]], "relaxed_in": "r²SCAN", "starting_structure": "a calculated one from the Alexandria database"}, "ground_state": {"method": "r²SCAN", "program": "dft", "energy_above_hull_meV_per_atom": 47, "magnetic_order": "none"}, "notes_on_the_results": {"notes": ["In 10²¹ V/m², Vzz comes out as +0.29 (asymmetry 0.00) at Ru1. That isn't given as a value, since it changes much with the k-points.", "At Hf1, a coarser mesh of k-points changes the gradient by 14%.", "At Ru2 and Ag, a coarser mesh of k-points may change the gradient by up to a quarter, or by 0.04 × 10²¹ V/m² where it is small."]}, "run_times": {"this_property": ["r²SCAN single point with electric field gradients, 2 runs (10 atoms): 9 s (1,176 k-points) and 19 s (2,352 k-points) on 16 vCPUs (AMD EPYC)."]}}